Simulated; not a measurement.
{"formula": "LiNbO3", "space_group": "R3c", "property": "point defect", "of": {"defect": "O vacancy"}, "method": {"name": "r²SCAN supercell at one k-point, searched from several starting structures in PBEsol, relaxed in VASP, given its energies by single points in our DFT code, corrected for its size, and set against HSE06's band edges, with VASP's changes of energy in a larger supercell of 190 atoms", "program": "VASP 6.6.1 for the supercells' structures, with our DFT code for their energies, our DFT code for the band edges and the permittivity, and pydefect 0.10.1 for the correction", "known_error": "Seven anion vacancies' levels were 0.6 eV from measured ones on average; formation energies were 0.5 eV off for Schottky and Frenkel pairs, nearly all in halides, and a like calculation of neutral oxygen vacancies was 0.8 eV off; those tests had no larger supercell. All those tests but the oxygen vacancies' had VASP's energies for the supercells, and not our DFT code's. The cells weren't relaxed again in our DFT code, which would usually change the energies only slightly. A capture's relaxation and emission peak are more sensitive to that."}, "notes": ["Charges from +2 to 0 were calculated, in a supercell of 80 atoms whose images lie 10.3 Å apart. There, at one mean-value k-point, away from Γ, VASP relaxed six defect structures with PBEsol, and then, with r²SCAN, the best at each charge that the defect held. A relaxation stops, often at its first step in the second functional, once it is predicted to gain under 4 meV more in the first or 8 meV in the second, and that gain is counted. One that runs out of steps may have up to 50 meV left. The size correction (after Kumagai and Oba) uses a static permittivity of 24 to 39 by axis.", "In such a compound of Nb, HSE06's gap may be too wide as well as too narrow, and the levels' depths err with it. The edges' error also passes into the formation energies of charged states, and of those with a shallow or localised carrier.", "The remaining notes are on the crystal's structure and ground state.", "In a wide-gap oxide of Ti, V, Nb, Ta, Mo or W, the gap in r²SCAN is typically 0 to 15% below the measured edge of absorption, by our tests."], "caution": "Some of these results are doubtful; see the notes after them.", "values": {"host_band_gap_eV": 5.03, "stable_charges": [2, 1, 0], "further_charges_may_be_stable": true, "transition_levels": [{"charges": "+2/+1", "above_valence_band_eV": 4.2, "below_conduction_band_eV": 0.83}, {"charges": "+1/0", "above_valence_band_eV": null, "below_conduction_band_eV": null}], "formation_energy_with_fermi_level_at_valence_band_top_eV": {"+2": -5.88, "+1": -1.68, "0": null}, "formation_energy_with_fermi_level_in_mid_gap_eV": -0.85, "growth_for_these_energies": {"favours_the_defect": "most", "chemical_potentials_from_elements_at_0_K_eV": {"O": -3.55}, "in_equilibrium_with": ["solid LiNbO₂ from the Materials Project"]}, "opposite_growth": {"chemical_potentials_from_elements_at_0_K_eV": {"O": -1.1}, "in_equilibrium_with": ["O₂ gas at 1000 K and 1 bar"], "adds_to_formation_energy_eV": 2.45}, "unpaired_electrons": {"+2": 0, "+1": 1, "0": 0}, "capture_of_a_carrier": {"charge_before": 1, "captures": "hole", "zero_phonon_line_eV": 4.2, "relaxation_energy_eV": 0.8, "mean_phonon_energy_meV": 68, "huang_rhys_factor": 11.8, "classical_barrier_to_nonradiative_capture_eV": 3.58, "emission_peak_if_radiative_eV": 3.4, "emission_width_at_300_K_eV": 0.59}}, "structure": {"cell": {"a": 5.137, "c": 13.885}, "sites": [["Li", "6a", 0, 0, 0], ["Nb", "6a", 0, 0, 0.2178], ["O", "18b", 0.0448, 0.3436, 0.2808]], "relaxed_in": "r²SCAN", "starting_structure": "a measured one from the Crystallography Open Database"}, "ground_state": {"method": "r²SCAN", "program": "our DFT code", "energy_above_hull_meV_per_atom": 0, "magnetic_order": "none"}, "notes_on_the_results": {"notes": ["Aligned by the mean electrostatic potential, HSE06's valence-band top lies 0.72 eV below r²SCAN's, and its conduction-band bottom 0.37 eV above r²SCAN's, whose gap is 3.94 eV with the supercell's settings. Unless it is said below, a deep level stays put while those edges move, so its depth changes by that edge's shift.", "The formation energies and levels are from single points in our DFT code with r²SCAN, at the same k-point, on the structures that VASP relaxed: the perfect cell's and the defect's at charges of +2, +1 and 0. The elements' energies are our DFT code's too, as the chemical potentials are. The structures, the spins, the orbitals that decide which states count, the changes in the larger supercell and the relaxation that follows a capture are VASP's. So are r²SCAN's own gap and band edges above, and the energy by which the perfect crystal traps a carrier, which therefore compares only roughly with the energies here.", "With r²SCAN, VASP also relaxed the states that are stable or nearly so in a larger supercell, of 190 atoms whose images lie 13.7 Å apart, and corrected them likewise. That changed their energies by −0.09 eV at +2, −0.06 eV at +1 and −0.02 eV at 0. The results include those changes, while the structures, the relaxation that follows a capture and any other state's energy are the first cell's. Counting from the valence-band top, the first cell alone gave (+2/+1) at 4.17 eV; (+1/0) at 4.47 eV. Not all of that is settled.", "It isn't clear whether one of its orbitals shifts with a band edge from r²SCAN to HSE06, which leaves its donor level and its acceptor level unsettled.", "At a charge of +2, its 2 nearest Nb (at first 1.88 to 2.14 Å away) move by 0.2 to 0.5 Å outwards, and its 2 nearest Li (at first 2.05 to 2.24 Å away) move about 0.25 Å outwards. At a charge of +1, with one unpaired electron and 53% of the atoms' spin on one Nb, its 2 nearest Nb (at first 1.88 to 2.14 Å away) move about 0.2 Å outwards, and its 2 nearest Li (at first 2.05 to 2.24 Å away) move about 0.2 Å outwards. At a charge of 0, its 2 nearest Nb (at first 1.88 to 2.14 Å away) move by up to 0.2 Å outwards, and its 2 nearest Li (at first 2.05 to 2.24 Å away) move about 0.1 Å outwards.", "At a charge of +1 the defect can capture a hole from the valence-band top, which frees 4.20 eV. The atoms then move, by 2.3 amu^½ Å in mass-weighted distance, and give 0.80 eV to phonons, so the emission peaks at 3.40 eV. Of that relaxation, 0.33 eV is the correction for the cell's size, mostly for the ions' polarisation beyond it. The motion and its forces are only those within the cell. By the forces that set off that motion, the phonons' mean energy is 68 meV, and so the Huang–Rhys factor is 12. That makes the band 0.55 eV wide at half its height in the cold, and 0.59 eV at 300 K. The two states' parabolas cross 3.6 eV up, which is the classical barrier to capture without light. Any error in HSE06's gap passes into these energies. Stiff modes rule the phonons' mean energy, so the Huang–Rhys factor is a lower bound. The hole is taken from its band's edge, though by this method it first traps itself in this crystal, by 0.73 eV, which would lower the zero-phonon line by as much. In our tests in GaN, this method's emission peaks were 0.15 to 0.9 eV too low.", "No run was made at a negative charge, since the search stops where PBEsol shows no level of the defect's own for more electrons, so such a state isn't ruled out.", "These numbers aren't settled, and are only for information. With the Fermi level at the valence-band top, the formation energy came out at 2.83 eV at a charge of 0. Counted from the valence-band top, the runs put the level (+1/0) at 4.51 eV.", "O₂ is taken as no richer than at 1000 K and 1 bar, and all else is at 0 K. With the Fermi level less than 2.94 eV above the valence-band top its energy is below zero, so it would form until it had pushed the Fermi level back."]}, "run_times": {"this_property": ["Our DFT code, r²SCAN single point, 5 runs: from 6 s (10 atoms, 108 k-points) to 2.3 min (79 atoms, 1 k-point) on 4 vCPUs, summing to 4.5 min.", "Our DFT code, HSE06 single point with band energies (10 atoms, 4×4×4 k-mesh, bands at 5 k-points): 23 s on 16 vCPUs (AMD EPYC).", "Our DFT code, r²SCAN single point with band energies (10 atoms, 6×6×6 k-mesh, bands at 4 k-points): 8 s on 4 vCPUs (AMD EPYC).", "Our DFT code, r²SCAN DFPT Γ-point phonons, permittivity and Born charges with their ground state (10 atoms, 108 k-points, 108-point k-mesh for the density and further k-points of its own for the field's response): 26 s on 4 vCPUs (AMD EPYC 9R45).", "pydefect, finite-size charge corrections, 10 runs: 2 to 3 s each on 4 vCPUs (AMD EPYC), summing to 21 s.", "Its runs, timed or not, include those on the perfect crystal, and any on an element, but not those behind its hull of competing phases."]}}